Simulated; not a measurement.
{"formula": "C12H11ClN2O", "space_group": "P2_1", "property": "band gap", "method": {"name": "HSE06, without phonons or spin–orbit coupling, but for the values that name the coupling", "program": "dft", "known_error": "In our tests on crystals of molecules or rare-gas atoms, HSE06's gap was 2 to 4.6 eV narrower than our G₀W₀'s and 3.8 narrower than one measured band gap, though 0.3 above one edge of absorption."}, "notes": ["Coordinates of k are in the reciprocal axes of the conventional cell."], "caution": "The crystal's structure or ground state is in some doubt; see the notes after the results.", "structure": {"cell": {"a": 6.887, "b": 6.885, "c": 11.138, "beta": 97.41}, "sites": [["C", "2a", 0.0323, -0.001, 0.1711], ["C", "2a", 0.0094, 0.7007, 0.8521], ["C", "2a", 0.065, 0.3401, 0.3977], ["C", "2a", 0.1472, 0.3495, 0.1813], ["C", "2a", 0.1107, 0.373, 0.5212], ["C", "2a", 0.197, 0.3825, 0.3161], ["C", "2a", 0.2305, 0.9308, 0.2238], ["C", "2a", 0.1915, 0.7519, 0.9059], ["C", "2a", 0.2901, 0.4546, 0.5661], ["C", "2a", 0.3776, 0.4611, 0.3645], ["C", "2a", 0.3381, 0.6062, 0.9347], ["C", "2a", 0.424, 0.5, 0.4873], ["H", "2a", 0.0063, 0.3339, 0.5821], ["H", "2a", 0.0766, 0.7794, 0.6365], ["H", "2a", 0.1008, 0.4879, 0.138], ["H", "2a", 0.2277, 0.7751, 0.2394], ["H", "2a", 0.2801, 0.305, 0.1444], ["H", "2a", 0.2314, 0.9013, 0.9279], ["H", "2a", 0.279, 1.0036, 0.3094], ["H", "2a", 0.3377, 0.9632, 0.1621], ["H", "2a", 0.3275, 0.4807, 0.6623], ["H", "2a", 0.3739, 0.3101, 0.9367], ["H", "2a", 0.4351, 1.064, 0.4811], ["O", "2a", 0.4886, 0.1317, 0.0189], ["N", "2a", 0.1001, 0.3638, 0.8568], ["N", "2a", 0.2778, 0.4207, 0.9057], ["Cl", "2a", 0.4466, 1.0125, 0.7298]], "relaxed_in": "r²SCAN+rVV10", "starting_structure": "a measured one from the Crystallography Open Database"}, "values": {"band_gap_eV": 4.21, "gap_type": "direct", "valence_top_at": "zone-boundary point k = (0, 0, 0.5)", "conduction_bottom_at": "zone-boundary point k = (0, 0, 0.5)", "least_direct_gap_eV": 4.21, "band_gap_with_spin_orbit_eV": 4.21}, "ground_state": {"method": "r²SCAN+rVV10", "program": "dft", "energy_above_hull_meV_per_atom": 252, "band_gap_eV": 3.32, "magnetic_order": "none"}, "notes_on_the_results": {"notes": ["The valence bands are as high at Γ, to within 0.01 eV.", "Spin–orbit coupling doesn't change the gap in r²SCAN on this structure, and so is taken not to change HSE06's.", "The remaining notes are on the crystal's structure and ground state.", "The crystal's relaxation moved far from the starting structure.", "Its volume ends 8% smaller than in the measured structure from which it began. The calculation leaves out thermal and zero-point expansion."]}, "run_times": {"this_property": ["HSE06 single point with band energies (54 atoms, 12 k-points, bands at 7 k-points): 39 s on 16 vCPUs (AMD EPYC).", "r²SCAN single point, 2 runs (54 atoms): 9 s (18 k-points) and 23 s (90 k-points) on 16 vCPUs (AMD EPYC).", "r²SCAN single point with band energies, 2 runs (54 atoms, 18 k-points): 28 s (bands at 54 k-points) and 29 s (bands at 70 k-points) on 16 vCPUs (AMD EPYC).", "r²SCAN+SOC single point with band energies (54 atoms, 18 k-points, with a search for the band edges over many further k-points): 1.8 min on 16 vCPUs (AMD EPYC).", "Together these used 62 vCPU-minutes.", "Of these, the runs added for a study of the band edges with spin–orbit coupling (methods run: r²SCAN, r²SCAN+SOC) used 52 vCPU-minutes.", "A calculation may also rest on runs that weren't added for it."]}}